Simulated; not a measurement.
{"formula": "Ga2AsP", "space_group": "I-42d", "property": "core-level binding energy in X-ray photoemission", "of": {"line": "As 3d5/2"}, "method": {"name": "HSE06 without the valence electrons' spin–orbit coupling, with a core electron taken out of one atom in a supercell of 64 atoms, and the valence electrons relaxed (ΔSCF)", "program": "dft", "known_error": "In our tests without moments, this calculation in HSE06 put 15 measured lines of elements past Ti too low by 0.4 to 2.8 eV, so only differences between one element's crystals should be set against measurements."}, "notes": ["The hole leaves the supercell charged. The DFT code adds 0.18 eV for its periodic images, with the electrons' permittivity of 10.3 that it gives in r²SCAN.", "Counted from the valence band's top, an energy tells as much of that top as of the atom's charge, and a spectrum that is counted from the Fermi level would lie higher.", "The energies are the calculation's own, with no measured line to set their scale. In the supercell, the DFT code's search for a lower state of the electrons was off. Satellites, vibrations and surfaces are left out.", "The remaining notes are on the crystal's structure and ground state.", "The gap in r²SCAN is typically 20 to 30% too narrow, by our tests."], "structure": {"cell": {"a": 5.558, "c": 11.104}, "sites": [["Ga", "8d", 0.2621, 0.25, 0.125], ["As", "4a", 0, 0, 0], ["P", "4b", 0, 0, 0.5]], "relaxed_in": "r²SCAN", "starting_structure": "a calculated one from the Alexandria database"}, "values": {"binding_energy_from_the_valence_band_top_eV": 39.93, "counted_from": "the valence band's top"}, "ground_state": {"method": "r²SCAN", "program": "dft", "energy_above_hull_meV_per_atom": 3, "magnetic_order": "none"}, "notes_on_the_results": {"notes": ["The same calculation in plain r²SCAN gives 41.06 eV. Part of that difference is the core's own, and alike in all of the element's crystals.", "The remaining notes are on the crystal's structure and ground state.", "An estimate puts this formula's other structure higher. It rests on a stored DFT result in the DFT code's r²SCAN+rVV10, shifted by a fit to the scale of the DFT code's r²SCAN. Only the shift depends on a structure that a learned potential relaxed."]}, "run_times": {"this_property": ["HSE06 single point (8 atoms, 72 k-points): 21 s on 16 vCPUs (AMD EPYC).", "r²SCAN DFPT permittivity and Born charges with their ground state (8 atoms, 147 k-points, 8×8×8 k-mesh for the density and further k-points of its own for the field's response): 41 s on 16 vCPUs (AMD EPYC).", "pydefect, image-charge correction: 2 s on 4 vCPUs (AMD EPYC).", "HSE06 ΔSCF core-level binding energy from a ground state and a spin-polarised core-hole run (64 atoms, 9 k-points): 44 min on 32 vCPUs (AMD EPYC).", "r²SCAN single point (8 atoms, 72 k-points): 9 s on 4 vCPUs (AMD EPYC).", "r²SCAN ΔSCF core-level binding energy from a ground state and a spin-polarised core-hole run (64 atoms, 9 k-points): 2.4 min on 16 vCPUs (AMD EPYC).", "Together these used 24 vCPU-hours."]}}